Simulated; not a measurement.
{"formula": "AgVTeO5", "space_group": "P2_1/c", "property": "band gap", "method": {"name": "HSE06, without phonons or spin–orbit coupling, but for the values that name the coupling", "program": "dft", "known_error": "In our tests on 25 oxides of early transition metals to which it gave 2 to 4 eV, HSE06 missed the measured gap, mostly an edge of absorption, by 0.4 eV on average, and was usually too wide."}, "notes": ["HSE06's band edges were sought on its k-mesh, at points where the ground state's bands lie at or near their edges, and where its own levels pointed to a narrower gap. So a place that symmetry doesn't fix is usually taken from those bands, and is only rough.", "The change that spin–orbit coupling makes to the gap is from HSE06 made self-consistent with it.", "Coordinates of k are in the reciprocal axes of the conventional cell."], "values": {"band_gap_eV": 3.84, "gap_type": "indirect", "valence_top_at": "Γ", "conduction_bottom_at": "near k = (0.19, 0.05, 0.41)", "least_direct_gap_eV": 3.95, "least_direct_gap_at": "near k = (0.19, 0, 0.33)", "band_gap_with_spin_orbit_eV": 3.8, "least_direct_gap_with_spin_orbit_eV": 3.89}, "structure": {"cell": {"a": 5.73, "b": 11.64, "c": 6.83, "beta": 102.21}, "sites": [["Ag", "4e", 0.1982, 0.2181, 0.1971], ["V", "4e", 0.3199, 0.6221, 0.5854], ["Te", "4e", 0.2436, 0.5602, 0.101], ["O", "4e", 0.1246, 0.0895, 0.5164], ["O", "4e", 0.1367, 0.7113, 0.6685], ["O", "4e", 0.1601, 0.5503, 0.3593], ["O", "4e", 0.4363, 0.5216, 0.7762], ["O", "4e", 0.4605, 0.1963, 0.9761]], "relaxed_in": "r²SCAN", "starting_structure": "a calculated one from the Materials Project"}, "ground_state": {"method": "r²SCAN", "program": "dft", "energy_above_hull_meV_per_atom": 0, "band_gap_eV": 2.64, "band_gap_with_spin_orbit_eV": 2.6, "magnetic_order": "none"}, "run_times": {"this_property": ["HSE06 single point with band energies, 2 runs (32 atoms): 39 s (12 k-points, bands at 2 k-points) and 72 s (24 k-points, bands at 7 k-points) on 16 vCPUs (AMD EPYC).", "HSE06+SOC single point with band energies (32 atoms, 12 k-points, bands at 2 k-points): 4.0 min on 32 vCPUs (AMD EPYC).", "Together these used 2.7 vCPU-hours."]}}